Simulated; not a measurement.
{"formula": "Rh3Zn", "space_group": "C2/m", "property": "optical response and colour of a metal", "method": {"name": "r²SCAN", "program": "dft", "known_error": "In our tests on 21 metals, its reflectance near 633 nm missed the measured one by 4 percentage points in the median, but by 19 to 28 in copper, TiN and AuAl₂, and in an earlier test by 38 in VN."}, "notes": ["The spectrum is that of independent particles, without local fields or spin–orbit coupling. The free electrons' damping isn't calculated, but taken as 0.1 eV. The transitions between bands are smeared by 0.1 eV, and their lifetimes, which would smooth peaks and dips, are left out.", "A reflectance is a flat surface's at normal incidence, and the colour is that of its mirror reflection in daylight. They and ε are means over polarisations. The film is free-standing and has that mean ε, and the sunlight is AM1.5G. The sphere is far smaller than the wavelength, and a value for a range is a mean over photon energy.", "The lowest plasmon is taken as the first energy at which ε₁ rises through zero with an ε₂ under 2, or under 5 if that zero is sharp. The strongest peak of energy loss can lie far higher. Over 8 eV ε₁ often grazes zero, so the plasmon can be many eV wide, and another zero could have counted. Its energy hasn't been tested against measurement."], "values": {"unscreened_plasma_energy_of_free_electrons_eV": 5.76, "least_unscreened_plasma_energy_over_polarisations_eV": 3.72, "polarisation_of_plasmon_and_onset": "in the direction in which the crystal conducts best", "lowest_plasmon_eV": 23.62, "interband_onset_eV": null, "reflectance_percent": {"450 nm": 69, "550 nm": 70, "633 nm": 72, "650 nm": 72}, "permittivity_at_633_nm": {"ε1": -16, "ε2": 29}, "interband_ε2": {"0.5 eV": 144, "0.75 eV": 95, "1 eV": 68, "1.25 eV": 57, "1.5 eV": 45, "2 eV": 28, "3 eV": 16, "5 eV": 5.5}, "plasmonic_quality_−ε1/ε2_at_633_nm": 0.56, "colour_CIELAB": {"L*": 87, "a*": 1, "b*": 1, "C*": 1}, "sunlight_absorbed_by_an_opaque_piece_percent": 26, "daylight_through_a_10_nm_film_percent": 14, "width_of_hyperbolic_range_eV": 0.0, "absorption_of_a_small_sphere_in_water_um2_per_um3": {"400 to 700 nm": 9.7, "700 to 1350 nm": 2.3}, "mean_interband_ε2_from_800_to_2500_nm": 77}, "structure": {"cell": {"a": 8.862, "b": 2.713, "c": 4.612, "beta": 100.42}, "sites": [["Rh", "2a", 0, 0, 0], ["Rh", "4i", 0.2519, 0, 0.7528], ["Zn", "2d", 0, 0.5, 0.5]], "relaxed_in": "r²SCAN", "starting_structure": "a calculated one from the Alexandria database"}, "ground_state": {"method": "r²SCAN", "program": "dft", "energy_above_hull_meV_per_atom": 41, "magnetic_order": "none"}, "notes_on_the_results": {"notes": ["The free electrons' plasma energy is 5.76 eV (7.2 along b, 5.8 along c and 3.7 perpendicular to the bc plane). The plasmon is given for light polarised in the direction in which the crystal conducts best. That polarisation's ε₁ first rises through zero at 9.91 eV, but with an ε₂ of 2.6 that is too damped to count as a plasmon. With such a loss a zero counts only if its width is under a fifth of its energy, and this one's width is 5.68 eV. The lowest zero that is sharp, or has little loss, is the plasmon at 23.62 eV.", "For light polarised in the direction in which the crystal conducts best, the ε₂ of the transitions between bands is already over 1 at 0.3 eV, the lowest energy that is looked at, so no onset is given. A clear window, in which it stays under 1 just above the plasmon, is looked for only where the plasmon lies under 5 eV.", "At 633 nm, depending on the polarisation, the reflectance runs from 71 to 73%, a contrast of 3 points by the unrounded values.", "The absorption of a small sphere of it in water has no strong, clear peak between 0.5 and 5 eV, but rises to 96 μm² per μm³ by 5 eV. The sphere's plasmon needs ε₁ near −3.5 and a small ε₂.", "From 0.3 eV, the lowest energy that is looked at, to 0.74 eV, ε₁ is negative for one polarisation and positive for another, and that is the widest of several such stretches. But to count as hyperbolic it has to be larger in size than ε₂ in both, and no such range is 0.05 eV wide. Within that stretch it comes nearest at 0.41 eV, where ε is −200 + 220i along b and 45 + 133i nearly perpendicular to the bc plane.", "The remaining notes are on the crystal's structure and ground state.", "Another structure of this formula, one from the Materials Project in space group I4/mmm, lies 26 meV per atom below the crystal."]}, "run_times": {"this_property": ["r²SCAN single point with independent-particle optics (4 atoms, 1,024 k-points, 66 bands, k·p interpolation between the k-points): 99 s on 4 vCPUs (Intel Xeon)."]}}